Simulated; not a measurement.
{"formula": "Ca4Al6O13", "space_group": "I-43m", "property": "point defect", "of": {"defect": "interstitial Al"}, "method": {"name": "HSE06 supercell at one k-point, with the atoms held where r²SCAN left them after a search in PBEsol, and corrected for its size", "program": "VASP 6.6.1, with our DFT code for the band gap and the permittivities, and pydefect 0.10.1 for the correction", "known_error": "This sort of defect wasn't checked systematically, but donors' levels deeper than 0.1 eV were 0.3 eV from measured ones on average, and anion vacancies' 0.5 eV."}, "notes": ["Charges from +3 to +1 were calculated, in a supercell of 92 atoms whose images lie 12.4 Å apart. There, at one mean-value k-point, away from Γ, VASP relaxed ten defect structures with PBEsol, and then, with r²SCAN, the best at each charge that the defect held. A relaxation stops, often at its first step in the second functional, once it is predicted to gain under 4 meV more in the first or 8 meV in the second, and that gain is counted. One that runs out of steps may have up to 50 meV left. The size correction (after Kumagai and Oba) uses a static permittivity of 6.4.", "Each charge's spin was chosen in PBEsol, at a k-point that splits degenerate levels, so a higher one may be the true one. Only its likeliest places were calculated, so a lower one may have been missed. Only the nearest neighbours are listed, so longer bonds may be left out.", "The remaining notes are on the crystal's structure and ground state.", "The gap in r²SCAN is typically 20 to 30% too narrow, by our tests."], "caution": "Some of these results are doubtful; see the notes after them.", "values": {"host_band_gap_eV": 5.56, "stable_charges": [3, 2, 1, 0], "further_charges_may_be_stable": true, "transition_levels": [{"charges": "+3/+2", "above_valence_band_eV": 3.04, "below_conduction_band_eV": 2.52}, {"charges": "+2/+1", "above_valence_band_eV": 4.04, "below_conduction_band_eV": 1.52}, {"charges": "+1/0", "above_valence_band_eV": null, "below_conduction_band_eV": null}]}, "structure": {"cell": {"a": 8.795}, "sites": [["Ca", "8c", 0.1538, 0.1538, 0.1538], ["Al", "12d", 0.25, 0.5, 0], ["O", "2a", 0, 0, 0], ["O", "24g", 0.1397, 0.1397, 0.4101]], "relaxed_in": "r²SCAN", "starting_structure": "a calculated one from the Materials Project"}, "ground_state": {"method": "r²SCAN", "program": "our DFT code", "energy_above_hull_meV_per_atom": 38, "magnetic_order": "none"}, "notes_on_the_results": {"notes": ["VASP then ran HSE06 on four of the defect's structures and on the perfect cell, with the atoms held. Those are the states that were stable in r²SCAN or might become so, and the hybrid hasn't tested any other charge. The valence-band top is the perfect cell's highest level, moved by r²SCAN's step from its k-point to the true top, and the gap of 5.6 eV is HSE06's by our DFT code.", "As the Fermi level rises through the gap, the defect's charge goes from +3 to +2, then +1, then 0. (+3/+2) lies 3.04 eV above the valence-band top and 2.52 eV below the conduction-band bottom. (+2/+1) lies 4.04 eV above the valence-band top and 1.52 eV below the conduction-band bottom. (+1/0) isn't settled: at a charge of 0, its electron might trap itself in so polar a crystal, and no distortion that would trap it was calculated. It isn't known whether the defect can turn negative.", "Counting from the valence-band top, the study from r²SCAN's energies, in the same gap, has (+3/+2) at 2.69 eV; (+2/+1) unsettled at 4.42 eV; (+1/0) not settled. That study's energy at a charge of +2 isn't plain r²SCAN's, whose self-interaction tends to spread a carrier. The trapped electron's energy is taken from its orbital, as calculated in the same structure without that carrier. Not all of that study's levels are settled.", "At a charge of +3, it has 4 O at 1.74 to 1.85 Å, and one O atom has moved 1.3 Å towards it. At a charge of +2, with one unpaired electron and 43% of the atoms' spin on one Ca and one O, it has 4 O at 1.71 to 1.84 Å, and one O atom has moved 1.6 Å towards it. At a charge of +1, it has 3 O at 1.87 to 1.98 Å, and one Ca atom has moved 1.2 Å away from it.", "With self-interaction taken out, the study in r²SCAN traps an electron 2.87 eV from the conduction-band bottom, at a charge of +2. Methods can differ by half an eV or more on such a carrier, even on one structure.", "HSE06 often makes so wide a gap too narrow, by a few tenths of an eV or, in the widest, by over 2 eV, so levels may lie further from one edge or both than is given, and one just inside the true gap may be missed.", "The remaining notes are on the crystal's structure and ground state.", "Learned potentials relaxed some other structures of this formula and put them higher, and DFT didn't calculate them, so one may still be lower."]}, "run_times": {"this_property": ["Our DFT code, r²SCAN single point (23 atoms, 3×3×3 k-mesh): 8 s on 4 vCPUs (AMD EPYC).", "Our DFT code, HSE06 single point with band energies (23 atoms, 3×3×3 k-mesh, bands at 1 k-point): 30 s on 16 vCPUs (AMD EPYC).", "Our DFT code, r²SCAN single point with band energies (23 atoms, 4×4×4 k-mesh, bands at 4 k-points): 10 s on 4 vCPUs (AMD EPYC).", "Our DFT code, r²SCAN DFPT Γ-point phonons, permittivity and Born charges with their ground state (23 atoms, 3×3×3 k-mesh, further k-points of its own for the field's response): 35 s on 16 vCPUs (AMD EPYC).", "pydefect, finite-size charge corrections, 23 runs: 2 to 4 s each on 4 vCPUs, summing to 59 s.", "Its runs, timed or not, include those on the perfect crystal, and the semilocal search for the defect's structures."]}}